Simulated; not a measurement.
{"formula": "Ba5Ga2Bi5", "space_group": "C2/m", "property": "relaxed structure and formation energy", "method": {"name": "r²SCAN+rVV10", "program": "dft"}, "notes": ["A learned potential took the relaxation's first steps, and DFT finished it. No distortion of lower symmetry was looked for, except any that an order of spins or orbitals brings, so the crystal may be unstable against one.", "The hull is built from a list of measured and predicted phases of these elements, in the same method. Most of those were relaxed by a learned potential and then loosely by DFT, which in a few left the potential's cell as it was.", "Without spin–orbit coupling, which lowers free atoms of Tl, Pb, Bi and Po, the cohesive energy is too high.", "The states at the Fermi level are averaged over about 0.1 eV.", "A label such as Ba1 counts that element's sites, in the structure's order.", "The formation energy is relative to bcc Ba, α-Ga and rhombohedral Bi.", "Our list of phases has no other structure of this formula, so none was compared."], "structure": {"cell": {"a": 17.695, "b": 4.754, "c": 13.146, "beta": 126.54}, "sites": [["Ba", "2a", 0, 0, 0], ["Ba", "4i", 0.3139, 0, 0.423], ["Ba", "4i", 0.3709, 0, 0.1876], ["Ga", "4i", 0.3474, 0, 0.6973], ["Bi", "2c", 0, 0, 0.5], ["Bi", "4i", 0.0575, 0, 0.3046], ["Bi", "4i", 0.3093, 0, 0.8738]], "relaxed_in": "r²SCAN+rVV10", "before_relaxation": {"source": "a calculated one from the Alexandria database", "space_group": "C2/m", "cell": {"a": 17.894, "b": 4.847, "c": 13.41, "beta": 126.82}, "sites": [["Ba", "2a", 0, 0, 0], ["Ba", "4i", 0.315, 0, 0.4252], ["Ba", "4i", 0.3699, 0, 0.1837], ["Ga", "4i", 0.3469, 0, 0.6958], ["Bi", "2c", 0, 0, 0.5], ["Bi", "4i", 0.0561, 0, 0.3043], ["Bi", "4i", 0.3084, 0, 0.8719]]}}, "values": {"formation_energy_eV_per_atom": -0.892, "energy_above_hull_meV_per_atom": 71, "cohesive_energy_eV_per_atom": 3.39, "band_gap_eV": 0.0, "states_at_fermi_level_per_eV_per_atom": 0.43, "unenhanced_sommerfeld_coefficient_mJ_per_K2_per_mol_of_atoms": 1.02, "density_g_per_cm3": 6.99, "volume_Å3_per_atom": 37.02, "magnetic_order": "none", "formation_energy_with_spin_orbit_eV_per_atom": -0.891, "band_gap_with_spin_orbit_eV": 0.0, "states_at_fermi_level_with_spin_orbit_per_eV_per_atom": 0.39, "dimensions_of_bonding": 3, "is_polar": false, "nearest_neighbours_Å": {"Ga–Bi": 2.77, "Bi–Bi": 3.28, "Ba–Ga": 3.29, "Ba–Bi": 3.5}, "neighbours": {"Ba1": "6 Bi (2 at 3.50 and 4 at 3.62 Å) and 4 Ga at 4.00 Å", "Ba2": "3 Ga (1 at 3.29 and 2 at 3.30 Å), 7 Bi at 3.68 to 3.94 Å and 1 Ba at 3.78 Å", "Ba3": "7 Bi (3 at 3.59, 2 at 3.66 and 2 at 4.07 Å) and 1 Ba at 3.78 Å", "Ga": "3 Bi (1 at 2.77 and 2 at 2.92 Å) and 5 Ba (1 at 3.29, 2 at 3.30 and 2 at 4.00 Å)", "Bi1": "2 Bi at 3.28 Å (180° apart) and 8 Ba (4 at 3.68 and 4 at 4.07 Å)", "Bi2": "2 Ga at 2.92 Å (109° apart), 1 Bi at 3.28 Å and 6 Ba at 3.50 to 3.82 Å", "Bi3": "1 Ga at 2.77 Å and 7 Ba at 3.59 to 3.94 Å"}, "lowest_mixture_of_other_formulas": [{"formula": "Ba3GaBi3", "space_group": "Cmce", "share_of_atoms": 0.907, "formation_energy_eV_per_atom": -0.986, "structure_is_by_analogy": true}, {"formula": "Ba2Bi3", "space_group": "Immm", "share_of_atoms": 0.046, "formation_energy_eV_per_atom": -0.952, "structure_is_from": "the Materials Project"}, {"formula": "BaGa4", "space_group": "I4/mmm", "share_of_atoms": 0.046, "formation_energy_eV_per_atom": -0.527, "structure_is_from": "the Materials Project"}], "energy_above_that_mixture_meV_per_atom": 71}, "notes_on_the_results": {"notes": ["The values with spin–orbit coupling rest on a further run, with no atom moved. All the others leave it out. The coupling's change in the states at the Fermi level is only rough, above all near a band's edge, since its tetrahedra aren't corrected for the bands' curvature.", "No moments survive from a start with parallel spins."], "on_the_method": {"known_error": "On compounds with a large volume per atom in our tests, it missed measured formation enthalpies by 0.06 eV per atom and volumes by 1.7% on average. Its competing phases and elements may have used any of our builds. Put on one zero, their energies agreed within 0.13 meV per atom in nine of ten, but about one magnetic run in fifty ended in another state."}}, "run_times": {"relaxation_and_ground_state": ["The learned potential PET-MAD, first guess at the structure, which DFT may not use (12 atoms): 11 s on 4 vCPUs (AMD EPYC).", "r²SCAN+rVV10 single point (12 atoms, 24 k-points, spin-polarised): 21 s on 4 vCPUs (AMD EPYC).", "r²SCAN+rVV10 single point, 2 runs (12 atoms, 81 k-points, light settings): 10 s and 15 s (spin-polarised) on 16 vCPUs (AMD EPYC).", "r²SCAN+rVV10 relaxation, 2 runs (12 atoms): 22 s (240 k-points, 2 steps) and 29 s (108 k-points, 7 steps) on 16 vCPUs (AMD EPYC).", "r²SCAN+rVV10 single point with band energies (12 atoms, 108 k-points, bands at 157 k-points): 24 s on 16 vCPUs (AMD EPYC).", "r²SCAN+rVV10 single point with density of states (12 atoms, 54 k-points, 432-point k-mesh for the density of states): 18 s on 16 vCPUs (AMD EPYC).", "r²SCAN+rVV10+SOC single point with density of states (12 atoms, 54 k-points, 432-point k-mesh for the density of states): 46 s on 16 vCPUs (AMD EPYC).", "Together these used 46 vCPU-minutes."]}}